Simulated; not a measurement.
{"formula": "Yb(OH)2Cl", "space_group": "P2_1/m", "property": "electric field gradients and quadrupole couplings", "method": {"name": "r²SCAN+rVV10", "program": "dft", "known_error": "In our tests on 74 crystals, none a known magnet or with a U, 83 quadrupole couplings lay typically 10% from the measured ones, but small ones can be far off, and in four salts with nearly degenerate d orbitals Fe's Mössbauer splittings were mostly 1.6 to 3 times too large."}, "notes": ["The gradients are for atoms at rest. Vzz is the tensor's principal value of largest size. A coupling is the size of eQVzz/h, for the isotope's tabulated quadrupole moment Q (Stone, IAEA, INDC(NDS)-0833, 2021). A site's number counts its element's sites in the structure's order.", "Spin–orbit coupling is left out, which can move the gradients at and beside Yb. In our tests it moved some heavy elements' by next to nothing, and Bi's in Bi₂Se₃ by over half.", "The gradients are those of the magnetic state, whose order, uneven filling of the orbitals or slight distortion can give a site a gradient or an asymmetry that the structure's symmetry forbids. Where it makes a site's atoms differ, the largest is given. An NQR line leaves out the hyperfine field of that order, which would split it.", "Our tests had no ²H. Where water or a CH₃, NH₃ or NH₄ group turns, a measured coupling is an average, and can be far smaller.", "The remaining notes are on the crystal's structure and ground state.", "r²SCAN binds trivalent Yb too weakly, by about 0.6 eV for each Yb atom beyond its usual error, and divalent YbCl₂ by 0.4, in our tests against measurement. It also puts Yb's filled 4f levels too high, which narrows the gap of a compound of divalent Yb or closes it.", "Beside the open 4f shell of trivalent Ce, Eu or Yb, the gap in r²SCAN+rVV10 usually opens at the 4f levels, and was 4 to 8 times too narrow in our tests on five oxides.", "r²SCAN+rVV10 can choose the wrong magnetic order, or give one to a crystal that really has none."], "structure": {"cell": {"a": 6.097, "b": 3.532, "c": 6.545, "beta": 105.83}, "sites": [["Yb", "2e", 0.2162, 0.25, 0.3903], ["O", "2e", 0.0492, 0.25, 0.6628], ["O", "2e", 0.6062, 0.25, 0.4104], ["H", "2e", 0.1424, 0.25, 0.8087], ["H", "2e", 0.6257, 0.25, 0.2683], ["Cl", "2e", 0.7269, 0.25, 0.925]], "relaxed_in": "r²SCAN+rVV10", "starting_structure": "a measured one from the Crystallography Open Database"}, "values": {"sites": {"Yb": {"Vzz_1e21_V_per_m2": null}, "O1": {"Vzz_1e21_V_per_m2": 10.9, "asymmetry": 0.11, "isotope": "17O", "quadrupole_coupling_size_MHz": 6.74, "highest_NQR_line_MHz": 2.02}, "O2": {"Vzz_1e21_V_per_m2": 11.3, "asymmetry": 0.0, "isotope": "17O", "quadrupole_coupling_size_MHz": 7.0, "highest_NQR_line_MHz": 2.1}, "H1": {"Vzz_1e21_V_per_m2": 4.09, "asymmetry": 0.01, "isotope": "2H", "quadrupole_coupling_size_MHz": 0.282, "highest_NQR_line_MHz": 0.213}, "H2": {"Vzz_1e21_V_per_m2": 4.11, "asymmetry": 0.0, "isotope": "2H", "quadrupole_coupling_size_MHz": 0.284, "highest_NQR_line_MHz": 0.213}, "Cl": {"Vzz_1e21_V_per_m2": -4.98, "asymmetry": 0.48, "Vzz_axis": "at 72° to the line to its nearest atom, an H", "isotope": "35Cl", "quadrupole_coupling_size_MHz": 9.83, "highest_NQR_line_MHz": 5.1}}}, "ground_state": {"method": "r²SCAN+rVV10", "program": "dft", "energy_above_hull_meV_per_atom": 0, "magnetic_order": "antiferromagnetic"}, "notes_on_the_results": {"notes": ["In 10²¹ V/m², Vzz comes out as +14.5 (asymmetry 0.18) at Yb. That isn't given as a value, since the f shell may be partly filled, and this calculation can't be relied on for which of its orbitals are filled.", "By Löwdin's projections, Cl's p orbital along the axis of Vzz holds 1.87 electrons, and the two across it 1.81 each on average. These counts move charge from anions to cations, so they compare only between sites with like neighbours, and to about 0.03 electron. In our tests an imbalance of under 0.2 electron followed the gradient poorly."]}, "run_times": {"this_property": ["r²SCAN+rVV10 single point with electric field gradients (12 atoms, 280 k-points, spin-polarised): 46 s on 16 vCPUs (AMD EPYC).", "r²SCAN+rVV10 single point (12 atoms, 280 k-points, spin-polarised): 43 s on 16 vCPUs (AMD EPYC).", "Together these used 24 vCPU-minutes."]}}